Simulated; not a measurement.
{"series": "Core levels after adsorption of OHx on bare Al(111)", "what_changes": "the number of H", "about": "These values are gathered from the members' own records, and the series may have further members that aren't given here. A pair of members is compared in the methods that have both. The methods disagree on it if two put it in opposite orders, each by more than any stated margin, and it's otherwise too close to tell if one is within that margin. Signs are counted likewise. A percentage is null where the mean size is within the margin. Agreement between methods doesn't show that they're right.", "quantities": [{"quantity": "O 1s binding energy from the Fermi level, in eV", "methods_and_checks": ["Plane-wave PAW DFT in VASP 6.6.1, as the difference of total energies with and without a core hole, corrected on a surface for the hole's periodic images. Each functional takes the same structure, which r²SCAN+rVV10 in our DFT code relaxed, mostly from a learned potential's proposal. Each element's binding energies are tied to one measured line, so the functionals' agreement on their size shows little, and it's their changes between members that test them. The runs have a frozen core, and on our test molecules r²SCAN's 2p shifts of Al, Si, P and S were on average 6 to 7% larger than all-electron PySCF's, by up to 0.6 eV, and some metals' were off by as large a share or more. A small shift whose initial- and final-state parts nearly cancel can be off by a larger one. A member with unlike atoms of an element gives the sort that its note names. Unless the quantity names an element, that atom can be of another element from one member to the next, as the one that binds comes first. Outside metals each face has its own zero, its vacuum level, so a change of binding energy between faces includes that of their potentials, and spectra wouldn't show it as it stands. Members can differ in their site and coverage, and their own records have the known errors."], "members": [{"member": "O", "note": "1s of O, bonded to 3 Al of the surface; its sort is unchecked against measurements", "r²SCAN": 530.9, "RPBE": 530.84, "PBEsol": 531.04}, {"member": "OH", "note": "1s of O in OH, bonded to H, and to 3 Al of the surface; its sort is unchecked against measurements", "r²SCAN": 533.18, "RPBE": 533.01, "PBEsol": 533.14}, {"member": "H2O", "note": "1s of O in H2O, bonded to 2 H, and to Al of the surface; its sort is unchecked against measurements", "r²SCAN": 534.29, "RPBE": 534.11, "PBEsol": 534.13}], "agreement": {"margin": 0.1, "all methods": {"on_each_member's_sign": {"agree": 3, "disagree": 0}, "on_each_pair's_order": {"agree": 3, "disagree": 0}}, "RPBE against r²SCAN": {"on_each_member's_sign": {"agree": 3, "disagree": 0}, "on_each_pair's_order": {"agree": 3, "disagree": 0}, "mean_difference": -0.137, "mean_absolute_difference_as_percent_of_the_mean_size": 0.0, "mean_absolute_difference_in_changes_between_members_as_percent_of_their_mean_size": 3.5}, "PBEsol against r²SCAN": {"on_each_member's_sign": {"agree": 3, "disagree": 0}, "on_each_pair's_order": {"agree": 3, "disagree": 0}, "mean_difference": -0.02, "mean_absolute_difference_as_percent_of_the_mean_size": 0.0, "mean_absolute_difference_in_changes_between_members_as_percent_of_their_mean_size": 8.8}}}, {"quantity": "shift from the substrate's own line, of a surface atom that the species has changed, in eV", "methods_and_checks": ["Plane-wave PAW DFT in VASP 6.6.1, as the difference of total energies with and without a core hole, corrected on a surface for the hole's periodic images. Each functional takes the same structure, which r²SCAN+rVV10 in our DFT code relaxed, mostly from a learned potential's proposal. Each element's binding energies are tied to one measured line, so the functionals' agreement on their size shows little, and it's their changes between members that test them. The runs have a frozen core, and on our test molecules r²SCAN's 2p shifts of Al, Si, P and S were on average 6 to 7% larger than all-electron PySCF's, by up to 0.6 eV, and some metals' were off by as large a share or more. A small shift whose initial- and final-state parts nearly cancel can be off by a larger one. A member with unlike atoms of an element gives the sort that its note names. Unless the quantity names an element, that atom can be of another element from one member to the next, as the one that binds comes first. Outside metals each face has its own zero, its vacuum level, so a change of binding energy between faces includes that of their potentials, and spectra wouldn't show it as it stands. Members can differ in their site and coverage, and their own records have the known errors."], "members": [{"member": "O", "note": "2p3/2 of surface Al bonded to 9 Al, and to O of the species; its sort is unchecked against measurements", "r²SCAN": 0.48, "RPBE": 0.48, "PBEsol": 0.48}, {"member": "OH", "note": "2p3/2 of surface Al bonded to 9 Al, and to O of the species; its sort is unchecked against measurements", "r²SCAN": 0.52, "RPBE": 0.52, "PBEsol": 0.52}, {"member": "H2O", "note": "2p3/2 of surface Al bonded to 9 Al, and to O of the species; its sort is unchecked against measurements", "r²SCAN": 0.52, "RPBE": 0.52, "PBEsol": 0.51}], "agreement": {"margin": 0.1, "all methods": {"on_each_member's_sign": {"agree": 3, "disagree": 0}, "on_each_pair's_order": {"agree": 0, "disagree": 0, "too_close_to_tell": 3}}, "RPBE against r²SCAN": {"on_each_member's_sign": {"agree": 3, "disagree": 0}, "on_each_pair's_order": {"agree": 0, "disagree": 0, "too_close_to_tell": 3}, "mean_difference": 0.0, "mean_absolute_difference_as_percent_of_the_mean_size": 0.0, "mean_absolute_difference_in_changes_between_members_as_percent_of_their_mean_size": null}, "PBEsol against r²SCAN": {"on_each_member's_sign": {"agree": 3, "disagree": 0}, "on_each_pair's_order": {"agree": 0, "disagree": 0, "too_close_to_tell": 3}, "mean_difference": -0.00333, "mean_absolute_difference_as_percent_of_the_mean_size": 0.7, "mean_absolute_difference_in_changes_between_members_as_percent_of_their_mean_size": null}}}]}